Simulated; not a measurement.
{"material": "amorphous SiO₂/largely crystalline HfO₂ with an oxide layer of 50% W and 50% Zr, at 10.9×10¹⁴ cations/cm²", "family": "thinner and thicker dipole layers between amorphous silica and largely crystalline hafnia", "design": {"dopant": "Zr", "codopant": "W", "share": 50, "cations": 12}, "added_cations_1e14_per_cm2": {"W": 5.44, "Zr": 5.44}, "method": "Learned potentials made this structure. NEP89 quenched the two films, and PET-MAD relaxed them, and then, with every mass set to 25 u, melted the middle of the stack at 5000 K, held it at 3200 K for 4.5 ps, cooled it to 1400 K in 9 ps and then to 100 K, and relaxed it. r²SCAN at 500 eV (PAW, Γ point, dipole correction) then relaxed it for up to 12 steps, towards 0.12 eV/Å. Atoms tagged 0 stayed where the potentials put them, and those tagged 2 moved as one body. The undoped stacks' and crystalline oxides' values were calculated beforehand in the DFT code, with the same PAW files. A threshold shift is the vacuum step of a blank, which is the same stack with a layer of HfO₂, less this stack's. The blank's layer has as many cations as this one. What HSE06 adds to the blank is taken from a blank with eight. No cell was tested for whether bonds still join the silica to the hafnia.", "check_against_measurements": "At this dose the method failed its check. With La, Al and Y, mean shifts from the blank were 0.37 V off, where predicting no shift gives 0.29, though the three came out in the measured order. From the stack with no layer, which wasn't the check's zero, they were 0.20 V off. The measured values were interpolated or scaled from other doses, and the other elements and quantities are unchecked at this one. No measured shift was compared for W. No measured shift was compared for Zr.", "limits": "There is no silicon channel, gate metal or fixed charge, and the layer was put at the interface by hand. The potentials have no explicit long-range electrostatics. PET-MAD's energies favour large dipoles more than r²SCAN's do, so it probably exaggerates differences between layers. The slab's free faces can set its gap. The melt's height is fixed by an assumed volume for each oxide, which the added thickness mostly repeats.", "note": "This is one small glass. Its step scatters from glass to glass by 0.6 to 1.2 V, depending on the layer, so only the mean of many is a prediction. A state's shares are as the DFT code divides it among the atoms, and another division would give other shares.", "zero_of_the_shifts": "The blank only adds HfO₂ to HfO₂, which should shift nothing, yet its vacuum step lies 0.41 ± 0.05 V from that of the stack with no layer, for an unknown cause. So the zero of these shifts is unsure by about that much, and those from the blank were mostly more negative than the measured ones. This layer's mean shift is negative from the blank and positive from the stack with no layer, so the calculation doesn't show which way it moves a threshold.", "threshold_shift_of_all_cells_V": {"mean": -0.16, "standard_error": 0.068, "cells": 128, "mean_from_the_stack_with_no_layer": 0.25}, "r2SCAN": {"vacuum_step_hafnia_less_silica_eV": -1.037, "slab_gap_eV": 2.499, "highest_filled_state_shares": {"O": 0.95, "Si": 0.0, "Hf": 0.03, "W": 0.0, "Zr": 0.02}, "lowest_empty_state_shares": {"O": 0.38, "Si": 0.01, "Hf": 0.01, "W": 0.58, "Zr": 0.02}, "threshold_shift_V": -0.792, "largest_force_left_eV_per_angstrom": 0.454, "dopants": {"W": {"effective_coordination_number": 4.73, "oxygen_bond_angstrom": 1.844, "share_of_its_oxygens_on_Si": 0.04, "share_of_its_oxygens_on_Hf": 0.46}, "Zr": {"effective_coordination_number": 5.11, "oxygen_bond_angstrom": 2.062, "share_of_its_oxygens_on_Si": 0.16, "share_of_its_oxygens_on_Hf": 0.61}}, "Si_O_Si_bridges": 45, "oxygens_on_one_Si": 6, "O_O_bonds": 0}, "structure_from_the_learned_potentials": {"cell_angstrom": [10.5, 10.5, 32.0], "elements": "O Si O O O O Si O O O Si O O O Si O O Si O Si O Si O O O Si O Si Si O Si Si O O O O Si O O O O O Si O O O O O Si Si Si Si O O O O O O O O Si O O Si Si Si O O Si O Si O O Hf O Hf Hf Hf Hf O Hf O Hf Hf O O Hf O Hf O Hf O Hf O O Hf O O O Hf O Hf O O O O O O O O O O Hf O O O O O O O O O O O Hf Hf Hf O Hf O O Hf O O O O Hf O Hf O Hf O O O O O O O W O W O O O O O W O O W O O O W O O O Zr O Zr O W O Zr Zr O Zr Zr O O O O O O O O", "tags": "010100001001101001000101011101000010001111011110110101011011111010010011112211221221121212112222111112212221122121222111122212211112121112222121111111111111111111111111111111111111111111", "positions_angstrom": [[2.121, 7.28, 5.432], [6.242, 9.118, 10.089], [10.264, 1.556, 8.167], [2.85, 2.774, 12.279], [2.691, 8.242, 7.922], [8.355, 8.876, 6.987], [4.831, 10.38, 6.316], [0.05, 10.174, 6.207], [8.074, 9.745, 12.593], [6.27, 8.581, 8.555], [0.687, 0.964, 6.944], [2.281, 6.77, 12.71], [2.146, 9.201, 11.41], [10.127, 7.461, 5.804], [0.745, 9.234, 12.258], [0.096, 8.623, 8.219], [5.405, 4.219, 6.582], [4.921, 5.31, 10.348], [1.073, 3.748, 7.772], [0.381, 2.865, 8.927], [3.674, 9.359, 5.738], [9.167, 3.147, 11.465], [3.021, 3.514, 5.909], [7.438, 8.169, 10.653], [0.8, 4.905, 5.448], [2.619, 3.491, 10.865], [6.84, 5.106, 14.027], [0.208, 1.419, 13.224], [0.868, 6.426, 6.016], [4.137, 3.887, 10.438], [1.425, 3.586, 6.197], [3.498, 0.993, 8.539], [4.831, 1.484, 5.842], [4.603, 10.494, 7.908], [6.643, 0.137, 10.578], [6.742, 6.724, 6.825], [9.913, 8.779, 6.757], [4.023, 2.496, 8.141], [3.429, 0.658, 10.107], [1.692, 2.574, 9.892], [4.758, 9.012, 10.817], [8.454, 4.484, 11.972], [6.857, 8.356, 7.069], [3.84, 6.456, 10.681], [1.018, 8.86, 13.83], [9.716, 3.38, 9.941], [6.137, 5.443, 11.414], [1.055, 6.288, 7.635], [2.304, 6.367, 11.143], [7.326, 5.499, 12.542], [1.317, 7.613, 8.525], [8.417, 8.294, 11.935], [0.813, 2.128, 5.794], [10.035, 8.303, 11.693], [2.126, 0.716, 7.686], [3.995, 2.164, 14.589], [3.702, 0.3, 12.684], [6.137, 9.443, 6.073], [8.209, 1.85, 11.604], [1.405, 7.173, 10.061], [3.061, 1.637, 13.357], [10.393, 2.826, 12.508], [1.764, 4.843, 11.059], [5.452, 5.758, 7.196], [7.29, 0.579, 12.031], [3.242, 7.932, 6.404], [4.287, 6.706, 6.589], [6.348, 0.998, 13.281], [4.372, 2.923, 6.598], [5.309, 5.519, 8.802], [3.546, 10.011, 11.246], [8.029, 6.962, 12.764], [5.222, 2.084, 16.999], [6.276, 3.707, 22.277], [2.557, 3.405, 24.546], [4.308, 4.819, 25.032], [3.615, 3.247, 16.384], [9.465, 3.149, 22.33], [4.307, 10.066, 25.046], [6.062, 5.931, 24.752], [6.118, 8.514, 22.383], [9.556, 3.401, 24.55], [0.807, 4.816, 25.032], [2.452, 8.511, 22.462], [5.712, 2.025, 21.2], [2.557, 0.679, 24.75], [9.721, 6.478, 22.596], [4.306, 8.692, 26.518], [1.048, 0.832, 21.469], [7.803, 3.444, 26.505], [4.288, 0.466, 21.224], [2.18, 6.25, 18.969], [9.558, 2.15, 26.134], [2.556, 8.653, 24.562], [4.304, 3.447, 26.503], [0.808, 10.065, 25.046], [8.222, 3.548, 20.608], [7.522, 2.985, 15.498], [0.773, 2.301, 22.806], [8.714, 4.676, 19.055], [7.041, 3.965, 18.008], [7.809, 4.817, 25.036], [0.807, 6.251, 26.563], [7.478, 10.027, 22.871], [4.308, 1.008, 26.563], [6.054, 3.407, 24.548], [6.055, 8.654, 24.563], [0.538, 4.787, 22.923], [7.99, 4.824, 22.915], [0.808, 1.007, 26.564], [0.81, 3.445, 26.503], [5.93, 9.854, 20.89], [2.558, 7.398, 26.142], [4.37, 4.316, 22.909], [7.813, 6.251, 26.566], [9.557, 0.674, 24.755], [6.059, 0.679, 24.752], [6.29, 7.21, 20.712], [10.428, 7.979, 19.269], [2.633, 9.804, 20.882], [1.012, 9.988, 22.909], [9.559, 5.929, 24.748], [9.555, 8.65, 24.561], [4.307, 6.252, 26.562], [5.706, 2.791, 18.967], [7.806, 10.064, 25.048], [6.058, 2.155, 26.133], [3.45, 9.286, 17.955], [2.352, 3.679, 22.401], [8.366, 9.638, 19.812], [2.923, 1.894, 21.685], [2.558, 2.155, 26.132], [4.338, 9.835, 22.945], [2.556, 5.931, 24.747], [0.907, 7.365, 22.244], [9.418, 5.931, 20.676], [7.7, 10.32, 18.045], [7.808, 1.006, 26.568], [9.559, 7.397, 26.142], [0.808, 8.692, 26.518], [6.059, 7.4, 26.143], [8.152, 7.675, 22.24], [7.803, 8.691, 26.519], [0.934, 3.609, 20.535], [4.892, 4.662, 16.148], [2.943, 4.932, 20.85], [4.899, 9.705, 15.614], [9.57, 1.005, 14.332], [0.158, 4.863, 16.054], [1.261, 0.818, 19.354], [4.866, 8.125, 16.872], [8.919, 5.264, 16.463], [1.086, 9.72, 17.278], [3.345, 3.649, 18.507], [7.49, 0.412, 15.958], [0.249, 0.27, 12.109], [2.633, 0.354, 18.282], [6.118, 9.208, 17.821], [9.223, 1.389, 17.48], [1.9, 4.548, 19.245], [4.114, 7.405, 21.908], [8.956, 8.864, 17.09], [5.57, 4.48, 20.351], [8.799, 1.804, 15.805], [1.604, 1.415, 14.034], [4.05, 1.117, 19.214], [7.705, 2.234, 22.77], [7.599, 0.755, 21.281], [0.188, 4.558, 18.225], [6.788, 5.111, 16.008], [2.548, 1.442, 16.9], [0.07, 8.324, 17.568], [7.02, 1.328, 19.149], [8.244, 7.608, 20.128], [1.843, 7.232, 14.551], [6.144, 7.115, 16.108], [4.557, 6.258, 20.239], [5.642, 0.898, 15.17], [7.906, 6.415, 18.621], [9.58, 1.279, 21.238], [1.965, 4.457, 16.329], [0.664, 6.942, 16.512], [3.415, 7.565, 15.756], [4.651, 6.996, 18.317], [0.422, 5.612, 14.46], [10.209, 3.134, 15.661]]}, "structure_after_r2SCAN": {"cell_angstrom": [10.5, 10.5, 32.0], "elements": "O Si O O O O Si O O O Si O O O Si O O Si O Si O Si O O O Si O Si Si O Si Si O O O O Si O O O O O Si O O O O O Si Si Si Si O O O O O O O O Si O O Si Si Si O O Si O Si O O Hf O Hf Hf Hf Hf O Hf O Hf Hf O O Hf O Hf O Hf O Hf O O Hf O O O Hf O Hf O O O O O O O O O O Hf O O O O O O O O O O O Hf Hf Hf O Hf O O Hf O O O O Hf O Hf O Hf O O O O O O O W O W O O O O O W O O W O O O W O O O Zr O Zr O W O Zr Zr O Zr Zr O O O O O O O O", "tags": "010100001001101001000101011101000010001111011110110101011011111010010011112211221221121212112222111112212221122121222111122212211112121112222121111111111111111111111111111111111111111111", "positions_angstrom": [[2.121, 7.28, 5.432], [6.231, 9.118, 10.075], [10.264, 1.556, 8.167], [2.815, 2.741, 12.221], [2.691, 8.242, 7.922], [8.355, 8.876, 6.987], [4.831, 10.38, 6.316], [0.05, 10.174, 6.207], [8.073, 9.767, 12.524], [6.27, 8.581, 8.555], [0.687, 0.964, 6.944], [2.241, 6.809, 12.643], [2.124, 9.207, 11.345], [10.127, 7.461, 5.804], [0.712, 9.244, 12.174], [0.096, 8.623, 8.219], [5.405, 4.219, 6.582], [4.918, 5.313, 10.34], [1.073, 3.748, 7.772], [0.381, 2.865, 8.927], [3.674, 9.359, 5.738], [9.165, 3.178, 11.425], [3.021, 3.514, 5.909], [7.406, 8.154, 10.64], [0.8, 4.905, 5.448], [2.615, 3.487, 10.828], [6.789, 5.124, 13.961], [0.176, 1.413, 13.142], [0.868, 6.426, 6.016], [4.14, 3.886, 10.435], [1.425, 3.586, 6.197], [3.498, 0.993, 8.539], [4.831, 1.484, 5.842], [4.603, 10.494, 7.908], [6.65, 0.142, 10.501], [6.742, 6.724, 6.825], [9.913, 8.779, 6.757], [4.023, 2.496, 8.141], [3.44, 0.663, 10.104], [1.694, 2.554, 9.869], [4.759, 9.01, 10.814], [8.459, 4.51, 11.944], [6.857, 8.356, 7.069], [3.83, 6.453, 10.659], [0.923, 8.879, 13.751], [9.721, 3.426, 9.91], [6.146, 5.47, 11.374], [1.055, 6.288, 7.635], [2.292, 6.355, 11.107], [7.324, 5.523, 12.507], [1.317, 7.613, 8.525], [8.407, 8.303, 11.894], [0.813, 2.128, 5.794], [10.009, 8.32, 11.587], [2.126, 0.716, 7.686], [3.958, 2.157, 14.48], [3.677, 0.262, 12.666], [6.137, 9.443, 6.073], [8.217, 1.871, 11.517], [1.387, 7.165, 10.047], [3.007, 1.603, 13.29], [10.389, 2.839, 12.457], [1.759, 4.832, 11.025], [5.452, 5.758, 7.196], [7.302, 0.6, 11.94], [3.242, 7.932, 6.404], [4.287, 6.706, 6.589], [6.328, 1.028, 13.152], [4.372, 2.923, 6.598], [5.309, 5.519, 8.802], [3.533, 9.994, 11.218], [8.049, 6.977, 12.744], [5.183, 2.063, 16.833], [6.026, 3.682, 22.12], [2.316, 3.369, 24.313], [4.067, 4.783, 24.799], [3.608, 3.208, 16.266], [9.226, 3.08, 22.161], [4.066, 10.03, 24.812], [5.821, 5.895, 24.519], [5.901, 8.492, 22.154], [9.315, 3.365, 24.317], [0.566, 4.78, 24.799], [2.23, 8.486, 22.227], [5.494, 2.03, 20.991], [2.316, 0.643, 24.516], [9.48, 6.475, 22.387], [4.065, 8.656, 26.284], [0.843, 0.803, 21.217], [7.562, 3.408, 26.272], [4.075, 0.443, 21.01], [2.13, 6.232, 18.818], [9.317, 2.114, 25.901], [2.316, 8.617, 24.329], [4.063, 3.411, 26.27], [0.568, 10.028, 24.812], [8.178, 3.477, 20.39], [7.548, 3.016, 15.392], [0.576, 2.301, 22.517], [8.568, 4.688, 18.908], [6.912, 3.976, 17.852], [7.568, 4.781, 24.802], [0.566, 6.215, 26.33], [7.252, 9.987, 22.668], [4.067, 0.972, 26.329], [5.814, 3.37, 24.315], [5.814, 8.618, 24.329], [0.282, 4.75, 22.646], [7.744, 4.793, 22.683], [0.567, 0.971, 26.331], [0.569, 3.409, 26.27], [5.73, 9.845, 20.68], [2.317, 7.362, 25.908], [4.127, 4.309, 22.698], [7.572, 6.214, 26.332], [9.316, 0.638, 24.521], [5.819, 0.643, 24.518], [6.067, 7.24, 20.45], [10.299, 7.998, 19.098], [2.436, 9.765, 20.629], [0.813, 9.97, 22.663], [9.318, 5.893, 24.514], [9.315, 8.614, 24.328], [4.066, 6.216, 26.328], [5.575, 2.824, 18.854], [7.565, 10.028, 24.814], [5.817, 2.119, 25.9], [3.322, 9.218, 17.75], [2.139, 3.667, 22.128], [8.21, 9.613, 19.642], [2.728, 1.864, 21.478], [2.317, 2.119, 25.898], [4.101, 9.794, 22.711], [2.315, 5.895, 24.514], [0.682, 7.334, 22.046], [9.162, 5.96, 20.456], [7.589, 10.34, 17.905], [7.567, 0.969, 26.334], [9.318, 7.361, 25.908], [0.567, 8.656, 26.284], [5.818, 7.364, 25.91], [7.913, 7.658, 21.999], [7.562, 8.655, 26.286], [0.906, 3.536, 20.112], [4.803, 4.658, 15.913], [2.872, 4.788, 20.556], [4.825, 9.699, 15.452], [9.512, 1.011, 14.213], [0.112, 4.789, 16.044], [1.099, 0.805, 19.114], [4.795, 8.125, 16.723], [8.878, 5.253, 16.116], [0.95, 9.709, 17.067], [3.541, 3.628, 18.386], [7.427, 0.409, 15.806], [0.239, 0.289, 12.003], [2.494, 0.292, 18.084], [6.023, 9.194, 17.684], [9.115, 1.387, 17.407], [1.873, 4.49, 18.881], [3.885, 7.366, 21.663], [8.808, 8.845, 16.919], [5.525, 4.517, 20.222], [8.742, 1.777, 15.709], [1.561, 1.379, 13.972], [3.908, 1.046, 19.005], [7.458, 2.19, 22.574], [7.387, 0.725, 21.088], [-0.024, 4.736, 18.072], [6.685, 5.186, 15.938], [2.496, 1.391, 16.712], [-0.076, 8.321, 17.398], [6.864, 1.305, 19.0], [7.985, 7.591, 19.875], [1.774, 7.242, 14.478], [6.08, 7.165, 15.899], [4.357, 6.218, 20.026], [5.581, 0.878, 15.016], [7.759, 6.414, 18.308], [9.37, 1.204, 21.077], [1.894, 4.308, 16.751], [0.528, 6.935, 16.336], [3.362, 7.533, 15.597], [4.584, 6.935, 18.097], [0.778, 5.359, 14.477], [10.247, 3.06, 15.648]]}, "run_times": ["melt and quench of 2 cells with the learned potential PET-MAD, 64 runs (186 atoms): 4,592 to 6,851 s each on 4 vCPUs (AMD EPYC).", "r²SCAN relaxation, 128 runs (186 atoms): 148 to 1,033 s each on 16 vCPUs (AMD EPYC, Intel Xeon).", "HSE06 single point, 4 runs (186 atoms): 611 to 1,264 s each on 16 vCPUs (AMD EPYC, Intel Xeon)."]}